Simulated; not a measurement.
{"formula": "Li3Ca2IrO6", "space_group": "C2/m", "property": "Mössbauer parameters", "of": {"nucleus": "193Ir"}, "method": {"name": "r²SCAN", "program": "dft", "known_error": "These runs use the DFT code's usual PAW data, as the ground state did."}, "notes": ["The hyperfine field rests on the calculated magnetic order, leaves out its orbital and dipolar parts, which can be as large, and isn't given as a value. It has hardly been tested at this nucleus, and may be several times off.", "Spin–orbit coupling is left out, which can move the gradients at and beside Ir. In our tests it moved some heavy elements' by next to nothing, and Bi's in Bi₂Se₃ by over half.", "The gradients are those of the magnetic state, whose order, uneven filling of the orbitals or slight distortion can give a site a gradient or an asymmetry that the structure's symmetry forbids.", "The gradient at Ir depends on how its open d shell is filled, which spin–orbit coupling, left out here, can change. In our tests on four salts of Fe with nearly degenerate d orbitals, the splittings were mostly 1.6 to 3 times too large.", "The remaining notes are on the crystal's structure and ground state.", "The magnetic orders were compared without spin–orbit coupling, which is strong on Ir, and can change which is lowest.", "r²SCAN can choose the wrong magnetic order, or give one to a crystal that really has none."], "caution": "The crystal's structure or ground state is in some doubt; see the notes after the results.", "structure": {"cell": {"a": 5.462, "b": 9.933, "c": 5.22, "beta": 108.15}, "sites": [["Li", "2a", 0, 0, 0], ["Li", "4g", 0, 0.3769, 0], ["Ca", "4h", 0, 0.1682, 0.5], ["Ir", "2d", 0, 0.5, 0.5], ["O", "4i", 0.2676, 0, 0.7376], ["O", "8j", 0.2102, 0.3587, 0.7382]], "relaxed_in": "r²SCAN", "starting_structure": "a guess, made by putting other elements into a structure that a learned potential had relaxed, and scaling its cell"}, "values": {"sites": {"Ir": {"isomer_shift_mm_per_s": -0.09, "quadrupole_splitting_mm_per_s": 3.07, "Vzz_1e21_V_per_m2": 19.8, "asymmetry": 0.23, "Vzz_axis": "towards a neighbouring O", "contact_hyperfine_field_T": null}}}, "ground_state": {"method": "r²SCAN", "program": "dft", "energy_above_hull_meV_per_atom": 49, "magnetic_order": "ferromagnetic", "kind_of_order_is_decided_in_this_method": false}, "notes_on_the_results": {"notes": ["The parameters are for atoms at rest. Velocities are for the γ ray of 73 keV. The splitting has the sign of eQVzz, for the ground level's tabulated quadrupole moment Q of +751 mb (Stone, IAEA, INDC(NDS)-0833, 2021).", "At Ir the calculation gives a contact hyperfine field of −64.0 T, counted as positive along the crystal's net spin moment.", "By Löwdin's projections in the DFT code, Ir's d orbitals hold 6.80 electrons, and dxy + dx²−y² − (dxz + dyz)/2 − dz² is +0.51, with z along the axis of Vzz. These counts move charge from anions to cations, so they compare only between sites with like neighbours, and to about 0.03 electron. A positive imbalance makes Vzz more positive, but uneven p orbitals, which aren't counted, often outweigh it.", "The isomer shift is against Ir metal, from the density at the nucleus by a straight line that is fitted to the measured shifts of 7 sites. So few sites make the known error itself unsure, and five of them are complex ions, which we calculated in salts of our own choice.", "The remaining notes are on the crystal's structure and ground state.", "The magnetic order is undecided, since an order that lay near or below parallel spins in rougher runs has no final run on this structure.", "A distortion to a lower symmetry strains the crystal by up to 0.7% and shifts atoms by up to 0.05 Å, which is averaged out in the structure that is given.", "Without a U, the gap in r²SCAN of a compound with moments on an open d shell can be several times too narrow.", "By the formula's charges, its Ir has four 5d electrons, and in an octahedron spin–orbit coupling usually leaves such an ion with no moment (J = 0). So the real crystal may well have no moments on Ir, and no order of them. In our tests K₂OsBr₆ and Ba₂YIrO₆ kept their moments even with the coupling, though both are really non-magnetic (Warzanowski et al., doi:10.1103/PhysRevB.108.125120, 2023; and Hammerath et al., arXiv:1707.06027, 2017)."]}, "run_times": {"this_property": ["r²SCAN single point with electric field gradients (24 atoms, 384 k-points, spin-polarised): 95 s on 16 vCPUs (Intel Xeon).", "r²SCAN single point (24 atoms, 384 k-points, spin-polarised): 3.0 min on 16 vCPUs (Intel Xeon).", "Together these used 73 vCPU-minutes."]}}